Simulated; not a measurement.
{"formula": "Cu2NiO4", "space_group": "Fdd2", "property": "electric field gradients and quadrupole couplings", "method": {"name": "r²SCAN+U (U = 3 eV on Cu and 2.4 eV on Ni)", "program": "our DFT code", "known_error": "In our tests on 74 crystals, none a known magnet or with a U, 83 quadrupole couplings lay typically 10% from the measured ones, but small ones can be far off, and in four salts with nearly degenerate d orbitals Fe's Mössbauer splittings were mostly 1.6 to 3 times too large."}, "notes": ["The gradients are for atoms at rest. Vzz is the tensor's principal value of largest size. A coupling is the size of eQVzz/h, for the isotope's tabulated quadrupole moment Q (Stone, IAEA, INDC(NDS)-0833, 2021). A site's number counts its element's sites in the structure's order.", "The gradient at Ni is less sure than the known error says. In our repeats of gradients over 0.3 × 10²¹ V/m² that passed our other checks, our DFT code's and VASP's sizes differed by over a quarter at 17 of 48 sites of Ni and 12 of 44 of Ir, against 4% of all others.", "The gradients are those of the magnetic state, whose order, uneven filling of the orbitals or slight distortion can give a site a gradient or an asymmetry that the structure's symmetry forbids. Where it makes a site's atoms differ, the largest is given. An NQR line leaves out the hyperfine field of that order, which would split it.", "The remaining notes are on the crystal's structure and ground state.", "In our tests on oxides of divalent Mn or Ni, the gap in r²SCAN with a U was mostly too narrow, by up to 1.8 eV.", "r²SCAN+U can choose the wrong magnetic order, or give one to a crystal that really has none.", "With a U, an order of the d orbitals can distort a crystal far more than it really does."], "caution": "The crystal's structure or ground state is in some doubt; see the notes after the results.", "values": {"sites": {"Cu": {"Vzz_1e21_V_per_m2": -14.6, "asymmetry": 0.01, "Vzz_axis": "along b", "isotope": "63Cu", "quadrupole_coupling_size_MHz": 77.5, "highest_NQR_line_MHz": 38.7}, "Ni": {"Vzz_1e21_V_per_m2": -5.6, "asymmetry": 0.11, "isotope": "61Ni", "quadrupole_coupling_size_MHz": 21.9, "highest_NQR_line_MHz": 11.0}, "O1": {"Vzz_1e21_V_per_m2": -9.13, "asymmetry": 0.19, "isotope": "17O", "quadrupole_coupling_size_MHz": 5.65, "highest_NQR_line_MHz": 1.68}, "O2": {"Vzz_1e21_V_per_m2": -11.5, "asymmetry": 0.06, "isotope": "17O", "quadrupole_coupling_size_MHz": 7.1, "highest_NQR_line_MHz": 2.13}}}, "structure": {"cell": {"a": 8.189, "b": 10.586, "c": 6.598}, "sites": [["Cu", "16b", 0.093, 0.1166, 0], ["Ni", "8a", 0, 0, 0.4476], ["O", "16b", 0.0679, 0.1235, 0.7214], ["O", "16b", 0.1211, 0.1244, 0.2718]], "relaxed_in": "r²SCAN+U (U = 3 eV on Cu and 2.4 eV on Ni)", "starting_structure": "a calculated one from the Alexandria database"}, "ground_state": {"method": "r²SCAN+U", "program": "our DFT code", "energy_above_hull_meV_per_atom": 126, "magnetic_order": "antiferromagnetic"}, "notes_on_the_results": {"notes": ["Among the atoms of Cu, Vzz lies along 4 different directions.", "By Löwdin's projections, Cu's d orbitals hold 9.19 electrons, and dxy + dx²−y² − (dxz + dyz)/2 − dz² is −0.70, with z along the axis of Vzz. These counts move charge from anions to cations, so they compare only between sites with like neighbours, and to about 0.03 electron. A positive imbalance makes Vzz more positive, but uneven p orbitals, which aren't counted, often outweigh it.", "The remaining notes are on the crystal's structure and ground state.", "The crystal's relaxation began in space group I4_1/amd with 14 atoms in the primitive cell, and didn't keep that symmetry.", "The electrons with a U may settle in several states, and this is the lowest that a search found in this cell."]}, "run_times": {"this_property": ["Our DFT code, r²SCAN+U single point with electric field gradients (28 atoms, 144 k-points, spin-polarised): 97 s on 16 vCPUs (AMD EPYC).", "Our DFT code, r²SCAN+U single point (28 atoms, 144 k-points, spin-polarised): 2.0 min on 16 vCPUs (AMD EPYC).", "Together these used 58 vCPU-minutes."]}}